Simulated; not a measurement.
{"formula": "Hf3ZrPt4", "space_group": "Pm", "property": "optical response and colour of a metal", "method": {"name": "r²SCAN", "program": "dft", "known_error": "In our tests on 21 metals, its reflectance near 633 nm missed the measured one by 4 percentage points in the median, but by 19 to 28 in copper, TiN and AuAl₂, and in an earlier test by 38 in VN."}, "notes": ["The spectrum is that of independent particles, without local fields or spin–orbit coupling. The free electrons' damping isn't calculated, but taken as 0.1 eV. The transitions between bands are smeared by 0.1 eV, and their lifetimes, which would smooth peaks and dips, are left out.", "A reflectance is a flat surface's at normal incidence, and the colour is that of its mirror reflection in daylight. They and ε are means over polarisations. The film is free-standing and has that mean ε, and the sunlight is AM1.5G. The sphere is far smaller than the wavelength, and a value for a range is a mean over photon energy.", "The lowest plasmon is taken as the first energy at which ε₁ rises through zero with an ε₂ under 2, or under 5 if that zero is sharp. The strongest peak of energy loss can lie far higher. Over 8 eV ε₁ often grazes zero, so the plasmon can be many eV wide, and another zero could have counted. Its energy hasn't been tested against measurement."], "values": {"unscreened_plasma_energy_of_free_electrons_eV": 3.27, "least_unscreened_plasma_energy_over_polarisations_eV": 2.99, "polarisation_of_plasmon_and_onset": "in the direction in which the crystal conducts best", "lowest_plasmon_eV": 13.83, "interband_onset_eV": null, "reflectance_percent": {"450 nm": 46, "550 nm": 50, "633 nm": 49, "650 nm": 49}, "permittivity_at_633_nm": {"ε1": 6.4, "ε2": 19}, "interband_ε2": {"0.5 eV": 53, "0.75 eV": 37, "1 eV": 24, "1.25 eV": 21, "1.5 eV": 19, "2 eV": 19, "3 eV": 12, "5 eV": 12}, "colour_CIELAB": {"L*": 76, "a*": -2, "b*": 4, "C*": 4}, "sunlight_absorbed_by_an_opaque_piece_percent": 48, "daylight_through_a_10_nm_film_percent": 24, "width_of_hyperbolic_range_eV": 0.0, "absorption_of_a_small_sphere_in_water_um2_per_um3": {"400 to 700 nm": 14, "700 to 1350 nm": 5.8}, "mean_interband_ε2_from_800_to_2500_nm": 29}, "structure": {"cell": {"a": 5.435, "b": 4.353, "c": 6.344, "beta": 90.69}, "sites": [["Hf", "1a", 0, 0, 0], ["Hf", "1a", 0.2133, 0, 0.4993], ["Hf", "1b", 0.4982, 0.5, 0.1467], ["Zr", "1b", 0.7112, 0.5, 0.6453], ["Pt", "1a", 0.5162, 0, 0.872], ["Pt", "1a", 0.6932, 0, 0.3636], ["Pt", "1b", 0.0198, 0.5, 0.2767], ["Pt", "1b", 0.1924, 0.5, 0.7782]], "relaxed_in": "r²SCAN", "starting_structure": "a guess, made by putting other elements into another crystal's structure, and relaxing or resizing it with learned potentials"}, "ground_state": {"method": "r²SCAN", "program": "dft", "energy_above_hull_meV_per_atom": 19, "magnetic_order": "none"}, "notes_on_the_results": {"notes": ["The free electrons' plasma energy is 3.27 eV (3.7 at 9° from c, 3.1 nearly perpendicular to the bc plane and 3.0 along b). The plasmon is given for light polarised in the direction in which the crystal conducts best. That polarisation's ε₁ first rises through zero at 1.42 eV, but with an ε₂ of 19 that is too damped to count as a plasmon. The lowest zero that is sharp, or has little loss, is the plasmon at 13.83 eV.", "Up to 8 eV, the mean ε₂ of the transitions between bands has a local peak of 14 at 4.5 eV. For light polarised in the direction in which the crystal conducts best, the ε₂ of the transitions between bands is already over 1 at 0.3 eV, the lowest energy that is looked at, so no onset is given. A clear window, in which it stays under 1 just above the plasmon, is looked for only where the plasmon lies under 5 eV.", "At 633 nm, depending on the polarisation, the reflectance runs from 46 to 52%, a contrast of 5 points by the unrounded values.", "The absorption of a small sphere of it in water has no strong, clear peak between 0.5 and 5 eV, but rises to 41 μm² per μm³ by 5 eV. The sphere's plasmon needs ε₁ near −3.5 and a small ε₂.", "From 4.60 eV to 5.75 eV, ε₁ is negative for one polarisation and positive for another, and that is the widest of several such stretches. But to count as hyperbolic it has to be larger in size than ε₂ in both, and no such range is 0.05 eV wide. Within that stretch it comes nearest at 5.40 eV, where ε is −1.9 + 11i along b and 1.9 + 10i at 6° from a."]}, "run_times": {"this_property": ["r²SCAN single point with independent-particle optics (8 atoms, 392 k-points, 196-point k-mesh for the optics, 167 bands, k·p interpolation between the k-points): 2.8 min on 4 vCPUs (AMD EPYC)."]}}